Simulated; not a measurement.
{"subject": "In₂O₃ with W on 3.12% of the In sites (9.5×10²⁰ cm⁻³)", "series": ["Dopants on 3.12% of the In sites of In₂O₃ (9.5×10²⁰ cm⁻³)", "W on In in In₂O₃"], "host": {"name": "In₂O₃", "space_group": "Ia-3", "conventional_vectors_ang": {"a": [0.0, 0.0, -10.157], "b": [0.0, 10.157, 0.0], "c": [10.157, 0.0, 0.0]}, "about": "Its lattice was relaxed beforehand in our DFT code, with r²SCAN.", "conduction_edge_at": "Γ", "valence_edge_at": "0.19 of the way from Γ to H"}, "cell": {"about": "One neutral dopant in a periodic cell with the undoped lattice, so the dopants form an ordered array, all of them substitutional, with no pairs, clusters or compensating defects. It doesn't show whether so much can be dissolved, or how much of it would be active in a real sample. In particular, one neutral dopant can't form a negative DX centre by taking another's electron.", "formula": "In31O48W", "nearest_dopants_apart_ang": 10.2, "vectors_ang": [[10.157, 0.0, 0.0], [0.0, 10.157, 0.0], [0.0, 0.0, 10.157]]}, "structure": {"method": "r²SCAN in VASP 6.6.1 (our patched build), on a k-mesh of 3×3×3, through Γ, with our own optimiser. PBEsol first relaxed 14 starts with no symmetry in a cell of 80 atoms: the dopant on each of the 2 distinct sites, and on the best one or two, with its neighbours moved out or in, with a bond broken in either of two ways, and shaken. r²SCAN then relaxed the lowest few there, each with the symmetry that it nearly had, and the best once more with no symmetry and a bond stretched. That search was repeated in a cell of 40 atoms, where free electrons cost more, and its best form, if new, was tried too. A form with less symmetry is taken only if it's lower by about 0.03 eV. In r²SCAN, a dopant whose valence differs from the replaced atom's began with a moment, and unless one is given lost it, or was lower without it. A hybrid's own relaxation, which wasn't run, might trap a carrier that this leaves free.", "known_error": "The search can miss a lower form for a dopant with two or more spare electrons. ", "site": "In 24d, beside 6 O", "point_group": "2", "keeps_the_site's_symmetry": true, "dopant's_move_ang": 0.02, "bonds_ang": ["O 2.012", "O 2.012", "O 2.016", "O 2.016", "O 2.149", "O 2.149"], "moment_bohr_magnetons": 1.88, "the_replaced_atom's_bonds_ang": ["O 2.135", "O 2.135", "O 2.205", "O 2.205", "O 2.228", "O 2.228"], "atoms_near_the_dopant_ang": ["W 0.000 0.000 0.000", "O -1.450 -0.909 -1.057", "O -1.450 0.909 1.058", "O 0.687 -1.222 1.449", "O 0.687 1.222 -1.450", "O 1.200 -1.360 -1.153", "O 1.200 1.360 1.153", "In 2.233 0.014 2.544", "In 2.233 -0.014 -2.544", "In -0.316 -2.207 -2.554", "In -0.316 2.207 2.555", "In 2.230 -2.536 0.317", "In 2.230 2.536 -0.317", "O 3.539 0.973 -1.113", "O 3.539 -0.973 1.112", "In -2.864 0.010 -2.551", "In -2.864 -0.010 2.551", "In -0.340 -2.878 2.530", "In -0.340 2.879 -2.529", "In -2.872 -2.552 -0.331", "In -2.872 2.552 0.331", "O -1.421 -1.341 3.510", "O -1.421 1.340 -3.510", "O 0.888 -0.976 -3.956", "O 0.888 0.976 3.956"], "other_forms": [{"energy_over_it_eV": 0.19, "site": "In 8b, beside 6 O", "point_group": "-3", "keeps_the_site's_symmetry": true, "dopant's_move_ang": 0.0, "bonds_ang": ["O 2.033", "O 2.033", "O 2.033", "O 2.033", "O 2.033", "O 2.033"], "moment_bohr_magnetons": 1.61}, {"energy_over_it_eV": 0.66, "site": "In 8b, beside 6 O", "point_group": "-3", "keeps_the_site's_symmetry": true, "dopant's_move_ang": 0.0, "bonds_ang": ["O 2.003", "O 2.003", "O 2.003", "O 2.003", "O 2.003", "O 2.003"]}], "notes": ["Another site or form lies close, and the other methods might prefer it."]}, "lattice_strain": {"method": "r²SCAN in VASP 6.6.1 (our patched build): the doped cell's stress, less the undoped cell's and corrected for the plane waves' cutoff and the forces left on its atoms, over the host's stiffness. This is the strain that would free the cell, to first order, averaged over the dopant's orientations. It includes the free carriers' own effect. The bands below are at the undoped lattice, and the gap's further change is the undoped host's under this strain, in r²SCAN.", "known_error": "Against measured lattices, for 17 dopants in Si, Ge, diamond, GaAs, GaSb and two oxides, the median error in the strain over the dopants' density was 0.25 Å³, or 9%, with every sign right, which passed our check. In those oxides, Nb's in SrTiO₃ was 1% too large, and Sn's in In₂O₃ 37% too small. It has no layered host.", "mean_linear_strain_percent": 0.074, "linear_strain_over_the_dopants'_density_ang3": 0.78, "gap's_further_change_eV": -0.013}, "bands": {"method": "Each method is a self-consistent run in VASP 6.6.1 (our patched build) on the structure above, with a Gaussian smearing of 0.08 eV and no spin–orbit coupling. Our own script unfolds its orbitals by projecting them on the host's Bloch states. A doped cell's band edge is where most of the weight of the host's edge state has gone, so the dopant's own states may lie in the gap beyond it. Where the dopant splits degenerate states, an edge or valley is the mean of those that fold onto one k-point of the cell. Changes are from the same cell with no dopant, and an edge's own shift is against the mean potential at the cores of the host's atoms beyond the dopant's neighbours. A share on an atom is that of the weight within all the atoms' spheres. Carriers count as free where over half of their orbital (or 35%, if that gives a whole number of them) lies on the host's few states nearest the edge, or nearly all on its nearest dozen, and the edge itself holds some. Two filled orbitals that share one such state evenly count as one. The plane waves reach 430 eV, with the PAW files In_d_GW, O_GW and W_sv. The undoped host's Fermi surface for that many carriers comes from fine k-meshes of its primitive cell, in the same method, at 0 K, and gives the rigid bands' values. The unfolded band's shift and slope at one pair of k-points then give the values with the dopant, and those with the same carriers in a uniform background in its place. Those points lie away from the array's Bragg planes, on HSE06's surface for the nearest of 0.5, 1, 2 or 3 carriers in the cell. An ordered array also slows an orbital just by mixing in the host's states that it folds nearby, as a random alloy wouldn't. So the slope is divided by that which the same mixture of up to 14 of the nearest would have in the rigid bands. The Fermi level and the edges keep the array's repulsion between those states, except among nearly level ones, whose mean is taken. The optical mass is ne²/ε₀ωp², with ωp unscreened, so a measured plasma edge lies lower by about √ε∞. It has no enhancement by phonons. None of these functionals has the carriers' dynamical screening, which narrows a real doped crystal's gap, and only the hybrid has part of their exchange. The absorption edge is the lowest vertical transition that the carriers don't block, whether or not it's allowed, with no excitons or band tails. The band that holds no carriers is taken to shift as its edge does. The array folds host states near the conduction edge onto each other, and the dopant's self-consistent potential mixes them. The scattering potential is the root-mean-square matrix element between those that first become nearly level, about 1.21 eV from the edge and 0.62 Å⁻¹ apart, times the cell's volume. Where a second band is nearly level at the same wavevector, the mean includes the element with it too, which may be zero by symmetry. In the Born approximation the rate of scattering between them goes as its square. It isn't a mobility, and says nothing of scattering between other states. It's left out where the dopant mixes them strongly with further levels. Levels are from the doped cell's valence edge, and their ranges are over the k-points that were run. The dopant's own are the states with over a quarter of their weight on it, within the energies that were looked at.", "known_error": "The masses missed our check against measured plasma energies: for 10 pairs of host and dopant, HSE06's median error was 32%, and the meta-GGAs' 19 to 34%. In HSE06, Mo in In₂O₃ got no mass, and counts as a miss. P in Ge was within 1%, Sn in In₂O₃ about 10% too light, C in GaAs 45% too heavy, and Nb in SrTiO₃ 65% too light. Two labs' masses for Al in ZnO themselves differ by a factor of 1.8. The rise of the absorption edge, or of the Fermi level over the valence edge, missed our check: for 10 donors in oxides and GaN, HSE06's was always above the measured one, by a median of 0.24 eV, or 82%, and the meta-GGAs' by 0.23 to 0.29 eV. It had the right order in 39 of the 41 pairs of one lab's samples that differ by over 0.05 eV. The gap's narrowing by carriers missed our check: for Si in β-Ga₂O₃ and Zn in GaAs, HSE06 gave only about 12% of that inferred from measurements, and the meta-GGAs about 5%. Which of a dopant's carriers are bound, and its own levels, weren't checked against measurements, and one dopant in a cell can't be a mixture of charge states. Mo on 6.25% of In₂O₃'s In sites has no free electrons here in HSE06, though measured Mo-doped films have 2 to 5×10²⁰ cm⁻³. In our tests on F in ZnO and Al in Si, a cutoff of 620 eV with finer grids moved the meta-GGAs' change of gap, Fermi level and mass by at most 1%. For Al in 54 atoms of Si, a finer k-mesh moved HSE06's by 3%, 1% and under 1%. The array's shape matters. For 147 dopants in two shapes of cell, scaled to one concentration, r²SCAN's change of gap differed by a median of 0.012 eV (28% of it), and for one in ten by over 0.04 eV, or more than its own size. Between two shapes of cell, for 120 donors and acceptors in r²SCAN, the dopant's effect on the Fermi level differed by a median of 0.006 eV (2% of its depth), and for one in ten by over 0.04 eV (9%). Its effect on the mass differed by under 4% of the mass for nine in ten. ", "HSE06, a screened hybrid": {"k_mesh": "2×2×2, shifted off Γ", "spin": "It was started with a moment, and the array's moments are all parallel. An edge's level is the two spins' mean.", "outcome": "Each dopant gives 1 free electron to the host's conduction band, or 9.5×10²⁰ cm⁻³.", "moment_bohr_magnetons": {"in_the_dopant's_sphere": 1.54, "in_its_neighbours'": 0.04}, "undoped_gap_eV": 2.587, "gap_change_eV": -0.026, "conduction_edge": {"shift_eV": -0.083, "weight_kept_percent": 94, "on_the_dopant_percent": 3.2, "minority_spin_over_majority_eV": 0.154}, "valence_edge": {"shift_eV": -0.057, "weight_kept_percent": 93, "on_the_dopant_percent": 0.0, "minority_spin_over_majority_eV": 0.021}, "free_electrons": {"with_the_dopant": {"fermi_level_above_the_conduction_edge_eV": 1.203, "fermi_level_above_the_valence_edge_eV": 3.764, "absorption_edge's_rise_eV": 1.176, "optical_mass_in_electron_masses": 0.38, "unscreened_plasma_energy_eV": 1.86}, "undoped_in_a_uniform_background": {"gap_change_eV": -0.108, "fermi_level_above_the_conduction_edge_eV": 1.23, "absorption_edge's_rise_eV": 1.133, "optical_mass_in_electron_masses": 0.367, "unscreened_plasma_energy_eV": 1.89}, "undoped_with_rigid_bands": {"fermi_level_above_the_conduction_edge_eV": 1.201, "absorption_edge's_rise_eV": 1.211, "optical_mass_in_electron_masses": 0.374, "unscreened_plasma_energy_eV": 1.88, "states_at_the_fermi_level_per_eV_cm3": 1.5e+21}}, "band_at_the_fermi_surface": {"slope_over_the_undoped_band's": 0.99, "with_only_the_seven_nearest_put_down_to_the_array": 0.99, "with_the_array's_own_slowing": 0.98, "weight_kept_percent": 98, "on_the_dopant_percent": 0.9, "mostly_in_its_shell": "d", "on_the_replaced_atom_when_undoped_percent": 1.6}, "scattering_potential_for_electrons_eV_ang3": 39.0, "dopant's_own_levels": [{"shell": "d", "lies": "in the conduction band", "spin": "majority", "mean_eV": 2.82, "range_eV": [2.8, 2.85], "filled_percent": 100, "on_the_dopant_percent": 72}, {"shell": "d", "lies": "in the conduction band", "spin": "majority", "mean_eV": 5.37, "range_eV": [5.37, 5.38], "filled_percent": 0, "on_the_dopant_percent": 52}, {"shell": "d", "lies": "in the conduction band", "spin": "minority", "mean_eV": 5.96, "range_eV": [5.85, 6.09], "filled_percent": 0, "on_the_dopant_percent": 51}], "energies_looked_at_eV": [-1.0, 6.1]}, "r²SCAN, a meta-GGA": {"k_mesh": "3×3×3, through Γ", "spin": "It was started with a moment, and the array's moments are all parallel. An edge's level is the two spins' mean.", "outcome": "Each dopant gives 1 free electron to the host's conduction band, or 9.5×10²⁰ cm⁻³.", "moment_bohr_magnetons": {"cell": 1.88, "in_the_dopant's_sphere": 1.42, "in_its_neighbours'": 0.03}, "undoped_gap_eV": 1.647, "gap_change_eV": 0.062, "conduction_edge": {"shift_eV": 0.006, "weight_kept_percent": 99, "on_the_dopant_percent": 0.9, "minority_spin_over_majority_eV": 0.023}, "valence_edge": {"shift_eV": -0.056, "weight_kept_percent": 90, "on_the_dopant_percent": 0.0, "minority_spin_over_majority_eV": 0.015}, "free_electrons": {"with_the_dopant": {"fermi_level_above_the_conduction_edge_eV": 1.182, "fermi_level_above_the_valence_edge_eV": 2.891, "absorption_edge's_rise_eV": 1.248, "optical_mass_in_electron_masses": 0.417, "unscreened_plasma_energy_eV": 1.78}, "undoped_in_a_uniform_background": {"gap_change_eV": -0.02, "fermi_level_above_the_conduction_edge_eV": 1.212, "absorption_edge's_rise_eV": 1.204, "optical_mass_in_electron_masses": 0.388, "unscreened_plasma_energy_eV": 1.84}, "undoped_with_rigid_bands": {"fermi_level_above_the_conduction_edge_eV": 1.207, "absorption_edge's_rise_eV": 1.219, "optical_mass_in_electron_masses": 0.389, "unscreened_plasma_energy_eV": 1.84, "states_at_the_fermi_level_per_eV_cm3": 1.6e+21}, "rigid_bands'_change_with_spin_orbit_coupling": {"fermi_level's_depth_eV": -0.001, "optical_mass_percent": 0}}, "band_at_the_fermi_surface": {"slope_over_the_undoped_band's": 0.93, "with_only_the_seven_nearest_put_down_to_the_array": 0.93, "with_the_array's_own_slowing": 0.93, "weight_kept_percent": 90, "on_the_dopant_percent": 4.3, "mostly_in_its_shell": "d", "on_the_replaced_atom_when_undoped_percent": 1.7}, "scattering_potential_for_electrons_eV_ang3": 40.0, "dopant's_own_levels": [{"shell": "d", "lies": "in the conduction band", "spin": "majority", "mean_eV": 2.66, "range_eV": [2.59, 2.72], "filled_percent": 100, "on_the_dopant_percent": 67}, {"shell": "d", "lies": "in the conduction band", "spin": "majority", "mean_eV": 4.05, "range_eV": [3.85, 4.27], "filled_percent": 0, "on_the_dopant_percent": 53}, {"shell": "d", "lies": "in the conduction band", "spin": "minority", "mean_eV": 4.71, "range_eV": [4.27, 5.2], "filled_percent": 0, "on_the_dopant_percent": 47}], "energies_looked_at_eV": [-1.1, 5.2]}, "TASK, a meta-GGA made for band gaps": {"k_mesh": "3×3×3, through Γ", "spin": "It was started with a moment, and the array's moments are all parallel. An edge's level is the two spins' mean.", "outcome": "Each dopant gives 1 free electron to the host's conduction band, or 9.5×10²⁰ cm⁻³.", "moment_bohr_magnetons": {"cell": 2.09, "in_the_dopant's_sphere": 1.63, "in_its_neighbours'": -0.09}, "undoped_gap_eV": 2.672, "gap_change_eV": 0.028, "conduction_edge": {"shift_eV": -0.03, "weight_kept_percent": 95, "on_the_dopant_percent": 2.7, "minority_spin_over_majority_eV": 0.061}, "valence_edge": {"shift_eV": -0.058, "weight_kept_percent": 93, "on_the_dopant_percent": 0.0, "minority_spin_over_majority_eV": 0.005}, "free_electrons": {"with_the_dopant": {"fermi_level_above_the_conduction_edge_eV": 1.093, "fermi_level_above_the_valence_edge_eV": 3.793, "absorption_edge's_rise_eV": 1.132, "optical_mass_in_electron_masses": 0.407, "unscreened_plasma_energy_eV": 1.8}, "undoped_in_a_uniform_background": {"gap_change_eV": -0.053, "fermi_level_above_the_conduction_edge_eV": 1.119, "absorption_edge's_rise_eV": 1.081, "optical_mass_in_electron_masses": 0.394, "unscreened_plasma_energy_eV": 1.83}, "undoped_with_rigid_bands": {"fermi_level_above_the_conduction_edge_eV": 1.11, "absorption_edge's_rise_eV": 1.124, "optical_mass_in_electron_masses": 0.396, "unscreened_plasma_energy_eV": 1.82, "states_at_the_fermi_level_per_eV_cm3": 1.6e+21}}, "band_at_the_fermi_surface": {"slope_over_the_undoped_band's": 0.97, "with_only_the_seven_nearest_put_down_to_the_array": 0.97, "with_the_array's_own_slowing": 0.97, "weight_kept_percent": 97, "on_the_dopant_percent": 0.9, "mostly_in_its_shell": "d", "on_the_replaced_atom_when_undoped_percent": 1.7}, "scattering_potential_for_electrons_eV_ang3": 46.0, "dopant's_own_levels": [{"shell": "d", "lies": "in the conduction band", "spin": "majority", "mean_eV": 2.95, "range_eV": [2.88, 3.01], "filled_percent": 100, "on_the_dopant_percent": 72}, {"shell": "d", "lies": "in the conduction band", "spin": "majority", "mean_eV": 4.44, "range_eV": [4.32, 4.58], "filled_percent": 0, "on_the_dopant_percent": 57}, {"shell": "d", "lies": "in the conduction band", "spin": "minority", "mean_eV": 5.78, "range_eV": [5.28, 6.35], "filled_percent": 0, "on_the_dopant_percent": 49}], "energies_looked_at_eV": [-1.1, 6.2]}, "LAK, a meta-GGA made for gaps and bonding": {"k_mesh": "3×3×3, through Γ", "spin": "It was started with a moment, and the array's moments are all parallel. An edge's level is the two spins' mean.", "outcome": "Each dopant gives 1 free electron to the host's conduction band, or 9.5×10²⁰ cm⁻³.", "moment_bohr_magnetons": {"cell": 1.97, "in_the_dopant's_sphere": 1.51, "in_its_neighbours'": 0.04}, "undoped_gap_eV": 1.913, "gap_change_eV": 0.07, "conduction_edge": {"shift_eV": 0.018, "weight_kept_percent": 98, "on_the_dopant_percent": 1.1, "minority_spin_over_majority_eV": 0.026}, "valence_edge": {"shift_eV": -0.052, "weight_kept_percent": 91, "on_the_dopant_percent": 0.0, "minority_spin_over_majority_eV": 0.015}, "free_electrons": {"with_the_dopant": {"fermi_level_above_the_conduction_edge_eV": 1.144, "fermi_level_above_the_valence_edge_eV": 3.127, "absorption_edge's_rise_eV": 1.216, "optical_mass_in_electron_masses": 0.408, "unscreened_plasma_energy_eV": 1.8}, "undoped_in_a_uniform_background": {"gap_change_eV": -0.006, "fermi_level_above_the_conduction_edge_eV": 1.174, "absorption_edge's_rise_eV": 1.178, "optical_mass_in_electron_masses": 0.391, "unscreened_plasma_energy_eV": 1.83}, "undoped_with_rigid_bands": {"fermi_level_above_the_conduction_edge_eV": 1.172, "absorption_edge's_rise_eV": 1.182, "optical_mass_in_electron_masses": 0.392, "unscreened_plasma_energy_eV": 1.83, "states_at_the_fermi_level_per_eV_cm3": 1.6e+21}}, "band_at_the_fermi_surface": {"slope_over_the_undoped_band's": 0.96, "with_only_the_seven_nearest_put_down_to_the_array": 0.96, "with_the_array's_own_slowing": 0.96, "weight_kept_percent": 96, "on_the_dopant_percent": 1.6, "mostly_in_its_shell": "d", "on_the_replaced_atom_when_undoped_percent": 1.7}, "scattering_potential_for_electrons_eV_ang3": 38.0, "dopant's_own_levels": [{"shell": "d", "lies": "in the conduction band", "spin": "majority", "mean_eV": 2.7, "range_eV": [2.65, 2.78], "filled_percent": 100, "on_the_dopant_percent": 70}, {"shell": "d", "lies": "in the conduction band", "spin": "majority", "mean_eV": 4.32, "range_eV": [4.11, 4.51], "filled_percent": 0, "on_the_dopant_percent": 53}, {"shell": "d", "lies": "in the conduction band", "spin": "minority", "mean_eV": 5.24, "range_eV": [4.85, 5.71], "filled_percent": 0, "on_the_dopant_percent": 46}], "energies_looked_at_eV": [-1.1, 5.5]}}, "run_times": ["PBEsol relaxation of a doped cell in VASP, 15 runs (80 atoms): 197 to 2,783 s each on 16 vCPUs (AMD EPYC, Intel Xeon).", "r²SCAN relaxation of a doped cell in VASP, 12 runs (40 to 80 atoms): 713 to 9,296 s each on 32 vCPUs (AMD EPYC, Intel Xeon).", "PBEsol relaxation of a doped cell in VASP, 14 runs (40 atoms): 171 to 781 s each on 8 vCPUs (AMD EPYC, Intel Xeon).", "r²SCAN relaxation of a doped cell in VASP, 2 runs (40 atoms): 653 to 970 s each on 16 vCPUs (AMD EPYC).", "r²SCAN bands of the doped cell in VASP (80 atoms): 4,962 s on 32 vCPUs (Intel Xeon).", "r²SCAN bands of the undoped cell in VASP (80 atoms): 659 s on 32 vCPUs (AMD EPYC).", "r²SCAN bands of the undoped cell with carriers in a uniform background in VASP (80 atoms): 745 s on 32 vCPUs (AMD EPYC).", "TASK bands of the doped cell in VASP (80 atoms): 3,419 s on 32 vCPUs (AMD EPYC).", "the undoped cell's bands in VASP, with no result: 1,878 s on 32 vCPUs (Intel Xeon).", "TASK bands of the undoped cell in VASP (80 atoms): 966 s on 32 vCPUs (AMD EPYC).", "TASK bands of the undoped cell with carriers in a uniform background in VASP (80 atoms): 1,816 s on 32 vCPUs (AMD EPYC).", "LAK bands of the doped cell in VASP (80 atoms): 2,866 s on 32 vCPUs (AMD EPYC).", "LAK bands of the undoped cell in VASP (80 atoms): 661 s on 32 vCPUs (Intel Xeon).", "LAK bands of the undoped cell with carriers in a uniform background in VASP (80 atoms): 913 s on 32 vCPUs (AMD EPYC).", "HSE06 bands of the doped cell in VASP (80 atoms): 18,212 s on 32 vCPUs (Intel Xeon).", "HSE06 bands of the undoped cell in VASP (80 atoms): 4,072 s on 32 vCPUs (AMD EPYC).", "HSE06 bands of the undoped cell with carriers in a uniform background in VASP (80 atoms): 5,181 s on 32 vCPUs (Intel Xeon).", "r²SCAN stress of the doped cell in VASP (80 atoms): 4,493 s on 32 vCPUs (Intel Xeon).", "r²SCAN stress of the undoped cell in VASP (80 atoms): 1,470 s on 16 vCPUs (AMD EPYC)."]}